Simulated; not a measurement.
{"formula": "Ni3PtO2(BO3)2", "space_group": "C2/m", "property": "magnetic ordering temperature, exchange couplings and magnons", "method": {"name": "r²SCAN+U (U = 2.4 eV on Ni) fit to collinear orders' energies, with a classical Monte Carlo", "program": "The DFT code and UppASD 6.0.2", "known_error": "On oxides and fluorides with a U it was mostly too low, and came within a quarter of the measured ordering temperature for 7 of 9 in our first test but only 1 of 11 in a second, where it gave 0.1 to 2 times the measured one, and it was far too high for a ferromagnetic iodide."}, "notes": ["These values belong to the calculated collinear order, which may well not be the real one, and another order would have others.", "The couplings are from the energies of collinear orders, with the relaxed crystal held. 39 runs were made, in cells of up to 42 atoms. The k-meshes have 80 to 288 points.", "The model leaves out anisotropy, which can hold a collinear order against a small gain.", "The Curie–Weiss temperature is much rougher than an ordering temperature, and can have the wrong sign where couplings compete.", "A coupling's neighbours are the number of such pairs that an atom of its first site has, on average.", "With the same couplings, quantum spins S would have mean-field and Curie–Weiss temperatures (S + 1)/S times as large as these classical ones.", "With a U the couplings and magnons may still be too strong. Classical spins order too low, which can hide that in the temperature.", "An element's sites are numbered as they come in the structure.", "The values leave out spin–orbit coupling.", "The remaining notes are on the crystal's structure and ground state.", "In our tests on oxides of divalent Mn or Ni, the gap in r²SCAN with a U was mostly too narrow, by up to 1.8 eV.", "r²SCAN+U can choose the wrong magnetic order, or give one to a crystal that really has none."], "values": {"neel_temperature_K": null, "mean_field_temperature_K": null, "curie_weiss_temperature_K": -16, "model_keeps_the_order": false, "magnon_bandwidth_meV": null, "mean_spins_with_what_they_induce_μB": {"Ni1": 2.0, "Ni2": 2.0}, "chief_couplings": [{"pair": "Ni1–Ni1", "distance_Å": 3.11, "neighbours": 2, "spins": "parallel", "J_meV": 2.31}, {"pair": "Ni1–Ni1", "distance_Å": 6.08, "neighbours": 4, "spins": "opposed", "J_meV": -0.23}, {"pair": "Ni1–Ni1", "distance_Å": 6.22, "neighbours": 2, "spins": "parallel", "J_meV": -0.23}, {"pair": "Ni2–Ni2", "distance_Å": 3.11, "neighbours": 2, "spins": "parallel", "J_meV": 2.1}, {"pair": "Ni2–Ni2", "distance_Å": 3.14, "neighbours": 2, "spins": "parallel", "J_meV": 1.52}, {"pair": "Ni2–Ni2", "distance_Å": 4.53, "neighbours": 2, "spins": "opposed", "J_meV": 0.07}, {"pair": "Ni2–Ni2", "distance_Å": 5.22, "neighbours": 2, "spins": "opposed", "J_meV": -2.53}, {"pair": "Ni2–Ni2", "distance_Å": 5.4, "neighbours": 2, "spins": "parallel", "J_meV": 0.02}, {"pair": "Ni2–Ni2", "distance_Å": 6.08, "neighbours": 4, "spins": "opposed", "J_meV": 0.04}, {"pair": "Ni2–Ni2", "distance_Å": 6.22, "neighbours": 2, "spins": "parallel", "J_meV": -0.31}, {"pair": "Ni2–Ni2", "distance_Å": 6.33, "neighbours": 1, "spins": "opposed", "J_meV": 0.04}, {"pair": "Ni2–Ni2", "distance_Å": 7.05, "neighbours": 2, "spins": "opposed", "J_meV": 0.18}, {"pair": "Ni1–Ni2", "distance_Å": 3.51, "neighbours": 2, "spins": "opposed", "J_meV": -3.27}, {"pair": "Ni1–Ni2", "distance_Å": 4.62, "neighbours": 2, "spins": "parallel", "J_meV": -0.5}, {"pair": "Ni1–Ni2", "distance_Å": 4.69, "neighbours": 4, "spins": "opposed", "J_meV": -0.15}, {"pair": "Ni1–Ni2", "distance_Å": 5.57, "neighbours": 4, "spins": "parallel", "J_meV": -0.01}, {"pair": "Ni1–Ni2", "distance_Å": 5.79, "neighbours": 4, "spins": "parallel", "J_meV": -0.44}, {"pair": "Ni1–Ni2", "distance_Å": 6.41, "neighbours": 4, "spins": "opposed", "J_meV": -0.06}]}, "structure": {"cell": {"a": 16.596, "b": 3.111, "c": 5.221, "beta": 90.97}, "sites": [["Ni", "2a", 0, 0, 0], ["Ni", "4i", 0.1834, 0, 0.344], ["Pt", "2d", 0, 0.5, 0.5], ["B", "4i", 0.3488, 0, 0.1494], ["O", "4i", 0.0589, 0, 0.3418], ["O", "4i", 0.3074, 0, 0.373], ["O", "4i", 0.3203, 0, 0.9087], ["O", "4i", 0.4359, 0, 0.1693]], "relaxed_in": "r²SCAN+U (U = 2.4 eV on Ni)", "starting_structure": "a guess, made by putting other elements into another crystal's structure, and relaxing or resizing it with learned potentials"}, "ground_state": {"method": "r²SCAN+U", "program": "dft", "energy_above_hull_meV_per_atom": 0, "magnetic_order": "antiferromagnetic"}, "notes_on_the_results": {"notes": ["They are fitted to E = −Σ J e·e over pairs of unit vectors, so a positive J favours parallel spins. There are 24 couplings, out to 7.3 Å, which take in those of longer bonds. Of the couplings, 6 are too small to tell from none, and taken as none. The fit misses the energies by 0.01 meV per spin, where those energies span 13 meV per spin.", "All of one atom's couplings add up to: Ni1 +9.66, Ni2 +13.3 meV. In such a sum each counts as positive where it favours this order. In the model, parallel spins lie 8.1 meV per spin above this order, with the structure held.", "Cooled in UppASD, the model ends in a spiral or canted state, 0.18 meV per spin below this order. That gain is 2.8% of the cooled state's energy. In that state the Ni2–Ni2 pairs at 5.22 Å that are opposed in this order have a mean cosine of −0.71, and the Ni1–Ni2 pairs at 5.79 Å that are parallel in this order have a mean cosine of −0.28.", "In a classical Monte Carlo (UppASD) the cooled state orders at 26 K, against 49 K in mean field. Since that state isn't the collinear order that was calculated, neither of its temperatures is given as a value."]}, "run_times": {"this_property": ["r²SCAN+U single point, 33 runs (spin-polarised): from 45 s (14 atoms, 288 k-points) to 13 min (42 atoms, 80 k-points) on 4 vCPUs (Intel Xeon), summing to 2.4 h.", "r²SCAN+U single point, 6 runs (42 atoms, 96 k-points, spin-polarised): 50 s to 6.5 min each on 16 vCPUs (Intel Xeon), summing to 18 min.", "UppASD, classical Heisenberg Monte Carlo temperature scan with the model's ground state (6 spins and 86 couplings per cell, supercells of some thousands of spins): 39 s on 16 vCPUs (AMD EPYC).", "Together these used 14 vCPU-hours."]}}